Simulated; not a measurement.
{"formula": "Ba7Rh(BO3)6", "space_group": "R-3", "property": "lattice thermal conductivity", "of": {"temperature_K": 600}, "method": {"name": "the phonons' Boltzmann equation by relaxation times, with three-phonon and isotope scattering but none by spins, and wave-like tunnelling between branches, on forces from r²SCAN", "program": "The DFT code and phono3py 4.13, with our own scripts for the force constants", "known_error": "In our tests near 300 K, some in PBEsol, crystals that were too anharmonic for this method or had imaginary modes came out at 0.3 to 4 times the measured value."}, "notes": ["The crystal is taken as perfectly ordered, and any mixing of its elements on one kind of site, as in a solid solution, would usually lower the conductivity, and greatly if their masses differ widely.", "An element's sites are numbered in the order in which the structure lists them.", "Wavevectors q are in the reciprocal axes of the conventional cell.", "The remaining notes are on the crystal's structure and ground state.", "r²SCAN can choose the wrong magnetic order, or give one to a crystal that really has none."], "caution": "Some of these results are doubtful; see the notes after them.", "values": {"conductivity_W_per_m_K": null}, "structure": {"cell": {"a": 13.04, "c": 9.56}, "sites": [["Ba", "3a", 0, 0, 0], ["Ba", "18f", 0.0374, 0.4688, 0.2999], ["Rh", "3b", 0, 0, 0.5], ["B", "18f", 0.0575, 0.1885, 0.2538], ["O", "18f", 0.0086, 0.2535, 0.2058], ["O", "18f", 0.0313, 0.1474, 0.3937], ["O", "18f", 0.035, 0.8653, 0.1772]], "relaxed_in": "r²SCAN", "starting_structure": "a guess, made by putting other elements into another crystal's structure, and relaxing or resizing it with learned potentials"}, "ground_state": {"method": "r²SCAN", "program": "dft", "energy_above_hull_meV_per_atom": 0, "magnetic_order": "ferromagnetic", "kind_of_order_is_decided_in_this_method": false}, "notes_on_the_results": {"notes": ["Those differ slightly, which adds to the error of any difference between the runs, and can by itself fail a check.", "The conductivity isn't settled, since the fitted force constants give imaginary phonons, among them one of 13i cm⁻¹ at q = (5/12, −1/4, 1/6) (in the Brillouin zone of R-3), moving the atoms mostly perpendicular to c, with 69% of its kinetic energy on Ba (60% on Ba2) and 22% on O, which may be the fit's error or a real instability.", "With the imaginary modes simply left out, phono3py gives 0.92 W/(m K) at 600 K, as a mean over directions, with principal values from 0.88 to 0.98. That is by relaxation times and tunnelling, and without four-phonon scattering. It may be far off, and counts as no value. In our test in DFT, five real crystals with modes of up to 110i cm⁻¹ came out at 0.3 to 1.9 times their measured conductivities.", "The forces are those of the ferromagnetic state that was calculated, at 0 K. Its spins then have less symmetry than the crystal, so the fit averages the force constants over their domains, and misses the harmonic forces by 0.9%. Heat that the spins carry is left out, and so is their scattering of phonons. That scattering would lower the lattice's part, above all where the spins are disordered. In our test at 300 K, MnF₂, MnO and MnTe, and NiO and Fe₂O₃ with a U, came out at 0.7 to 1.4 times their measured conductivities, but Cr₂O₃ at 3.4 times.", "A separate calculation of its harmonic spectrum, by frozen waves, found no imaginary mode at its own wavevectors.", "The remaining notes are on the crystal's structure and ground state.", "The magnetic order is undecided, since the lowest states are too close to rank with confidence. The spins lie 8.1 Å or more apart and hardly couple, so they would be paramagnetic at all but the lowest temperatures.", "A distortion to a lower symmetry strains the crystal by up to 0.7% and shifts atoms by up to 0.05 Å, which is averaged out in the structure that is given.", "Without a U, the gap in r²SCAN of a compound with moments on an open d shell can be several times too narrow.", "The ground state leaves out spin–orbit coupling, which is strong on Rh, and can change or remove the moments, and with them the order and any gap."]}, "run_times": {"this_property": ["Drawing of randomly displaced supercells: 3 s on 4 vCPUs (AMD EPYC).", "r²SCAN single point, 49 runs (spin-polarised): from 79 s (96 atoms, 12 k-points) to 8.0 min (160 atoms, 12 k-points) on 16 vCPUs (AMD EPYC), summing to 3.2 h.", "r²SCAN single point, 2 runs (160 atoms, 36 k-points, spin-polarised): 7.2 to 8.0 min each on 32 vCPUs (AMD EPYC).", "r²SCAN single point (160 atoms, 9 k-points, spin-polarised): 24 min on 16 vCPUs (AMD EPYC).", "PBEsol+U single point, 3 runs (32 atoms, spin-polarised): from 10 s (3×3×3 k-mesh) to 74 s (128 k-points) on 16 vCPUs (AMD EPYC), summing to 1.7 min.", "PBEsol+U search for the lowest filling of the orbitals (32 atoms, 8 k-points, spin-polarised, light settings): 2.4 min on 4 vCPUs (AMD EPYC).", "PBEsol+U relaxation, 2 runs (32 atoms, spin-polarised): 44 s (96 k-points, 2 steps) and 56 s (48 k-points, 10 steps) on 16 vCPUs (AMD EPYC).", "PBEsol+U single point with band energies, 2 runs (32 atoms, 96 k-points, spin-polarised): 58 s (bands at 91 k-points) and 88 s (bands at 199 k-points) on 16 vCPUs (AMD EPYC).", "PBEsol+U DFPT permittivity and Born charges with their ground state (32 atoms, 96 k-points, further k-points of its own for the field's response, spin-polarised): 8.9 min on 16 vCPUs (AMD EPYC).", "phono3py, harmonic phonons, after a fit of force constants to given forces (32 atoms, 135 q-points): 3.2 min on 16 vCPUs (AMD EPYC).", "phono3py, phonon Boltzmann transport by relaxation times with three-phonon scattering, after a fit of force constants to given forces (32 atoms, 135 q-points): 5.3 min on 16 vCPUs (AMD EPYC).", "Together these used 72 vCPU-hours."]}}